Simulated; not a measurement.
{"material": "amorphous Si₀.₈P₀.₂O₂.₁ on monolayer MoSe₂", "family": "amorphous insulators on monolayer channels", "design": {"channel": "MoSe2", "host": "Si", "guest": "P", "share": 0.2, "nitrogen": 0}, "what": "one periodic stack of amorphous Si₀.₈P₀.₂O₂.₁ and monolayer MoSe₂, with two interfaces", "formula": "Mo12H8O88P8Se24Si32", "method": "A stack is periodic, with one perfect trigonal prismatic sheet of 12 formula units between the two faces of a film of the insulator. The film was melted and quenched alone by the learned potential PET-MAD, with every mass set to 25 u, and four hydrogens on each face, which extra anions balance (two H₂O in an oxide). Restraints kept it within 21 Å, the anions apart, and each hydrogen on an anion near its face. That potential, with D3's dispersion, laid the sheet on the film and set the stack's height. Then r²SCAN+rVV10 relaxed its atoms for up to about eight steps at Γ, and r²SCAN at one other k-point lined up the sheet and the film's middle by the potentials at their atoms. The insulator's edges are medians over 6 cells of the glass alone, which PET-MAD quenched and r²SCAN relaxed. They are from PBE0 with 1/ε∞ of exact exchange, in one snapshot of PET-MAD's zero-point and 300 K vibrations. The sheet is cut from the 2H crystal, as r²SCAN+rVV10 relaxes that. Its edges are the free sheet's in HSE06, each moved as spin–orbit coupling moves r²SCAN's. The code is our DFT code, but for the crystal, the spin–orbit shifts and the glass's ε∞, which are VASP's.", "check_against_measurements": {"summary": "This method failed its check, against 20 barriers for holes by photoemission on MoS₂ and WS₂ of one or more layers. A change of insulator was 1.31 eV off (root mean square), where 0.5 was allowed and predicting no change gives 1.28. The values were 1.0 eV off, and the worst, one each of TiO₂ and ZnO, 2.5 eV. Three changes of channel on silica were 0.95 eV off, against 0.57. Six conduction edges by internal photoemission were from 0.4 eV too low to 1.4 eV too high. These figures are from before hydrogen was tethered to the anions in the melt. The channel's gap, which the barrier for electrons subtracts, is unchecked, as are the density, the permittivity and the bonds.", "properties": {}}, "caveats": ["The barriers rest on the dipoles of the film's faces, which the potential and the assumed amount of hydrogen set, and the standard errors leave that out. The potential feels no long-range field, and nothing keeps a film unpolarised. So a stack's barriers are for the film's middle, between faces whose own can differ by 2 eV. An insulator that is grown on a sheet may meet it quite differently, and its screening of the sheet's gap isn't included.", "A stack has a gap if r²SCAN gives it over 0.3 eV at its one k-point. The others are averaged in, and the mean is unsound if they are the majority.", "By our own rule, a cell is partly crystallised if its cations' strongest Bragg peak is over half a perfect crystal's. Glassy ones have 0.15 to 0.4 of it, and some lie between.", "The hybrid's gaps of these glasses can miss those of real films by about 2 eV either way. Silica's is 9.9 eV against a measured 8.9 (Afanas'ev and Stesmans, 2000).", "The quick quench leaves defects in some films, such as molecules of water, or silicon with under four anions."], "this_stack": {"electron_barrier_ev": 2.152, "hole_barrier_ev": 5.277, "r2scan_gap_at_one_k_point_ev": 1.996}, "mean_of_all_stacks": {"electron_barrier_ev": 2.487, "hole_barrier_ev": 4.941, "percent_with_a_gap": 81.25}, "partly_crystallised": false, "strongest_bragg_peak_of_the_cations": 0.271, "closest_pair_across_without_hydrogen": {"atoms": "Se–O", "angstrom": 2.89}, "hydrogens_on_no_anion": 0, "oxygens_with_two_or_more_hydrogens": 0, "silicons_with_under_four_anions": 0, "quench_ps": 13.8, "structure_from_learned_potential": {"lattice_angstrom": [[11.46, 0.0, 0.0], [-5.73, 9.924, 0.0], [0.0, 0.0, 27.65]], "sites_fractional": [["Mo", 0.1694, 0.6857, 0.063], ["Se", 0.8369, 0.3522, 0.0032], ["Se", 0.8353, 0.351, 0.1231], ["Mo", 0.3369, 0.0201, 0.0622], ["Se", 0.0024, 0.6861, 0.0033], ["Se", 0.0026, 0.6843, 0.123], ["Mo", 0.1699, 0.1869, 0.0641], ["Se", 0.8365, 0.8519, 0.0036], ["Se", 0.8349, 0.8517, 0.1235], ["Mo", 0.3373, 0.5193, 0.0638], ["Se", 0.0034, 0.1857, 0.0039], ["Se", 0.0019, 0.1859, 0.1235], ["Mo", 0.5048, 0.852, 0.0618], ["Se", 0.1691, 0.5185, 0.0041], ["Se", 0.1707, 0.5205, 0.1235], ["Mo", 0.5029, 0.3521, 0.0635], ["Se", 0.1673, 0.0195, 0.0045], ["Se", 0.1707, 0.0193, 0.123], ["Mo", 0.6693, 0.685, 0.0633], ["Se", 0.3362, 0.3526, 0.0041], ["Se", 0.3375, 0.3538, 0.124], ["Mo", 0.8361, 0.0187, 0.0634], ["Se", 0.5031, 0.6835, 0.0028], ["Se", 0.5035, 0.6869, 0.1228], ["Mo", 0.6703, 0.1855, 0.0628], ["Se", 0.3356, 0.852, 0.0022], ["Se", 0.3395, 0.854, 0.1199], ["Mo", 0.8357, 0.5178, 0.0633], ["Se", 0.504, 0.1868, 0.0027], ["Se", 0.503, 0.1845, 0.1227], ["Mo", 0.0018, 0.8516, 0.0638], ["Se", 0.6691, 0.518, 0.0035], ["Se", 0.6692, 0.5186, 0.1233], ["Mo", 0.0023, 0.3522, 0.0636], ["Se", 0.6718, 0.0199, 0.0025], ["Se", 0.6683, 0.0177, 0.1228], ["Si", 0.0831, 0.4553, 0.7502], ["O", 0.6779, 0.2389, 0.7887], ["O", 0.0587, 0.2942, 0.5564], ["P", 0.7954, 0.2553, 0.4213], ["O", 0.8127, 0.3129, 0.6416], ["Si", 0.1122, 0.3345, 0.6093], ["O", 0.1008, 0.6436, 0.4496], ["O", 0.175, 0.685, 0.2742], ["O", 0.903, 0.7696, 0.7761], ["O", 0.0809, 0.5837, 0.7704], ["Si", 0.772, 0.6343, 0.4837], ["O", 0.7989, 0.1765, 0.3781], ["O", 0.0144, 0.0332, 0.4947], ["Si", 0.12, 0.1833, 0.4748], ["Si", 0.642, 0.361, 0.796], ["O", 0.4415, 0.0304, 0.8241], ["O", 0.5176, 0.8448, 0.3362], ["O", 0.4936, 0.0739, 0.3573], ["O", 0.3488, 0.1, 0.7475], ["O", 0.2881, 0.1859, 0.9019], ["O", 0.7745, 0.5066, 0.7994], ["Si", 0.37, 0.3103, 0.6237], ["O", 0.9772, 0.4435, 0.5082], ["Si", 0.3458, 0.182, 0.5325], ["O", 0.5207, 0.3161, 0.3631], ["Si", 0.292, 0.9825, 0.4598], ["Si", 0.7492, 0.7951, 0.4049], ["Si", 0.6045, 0.4172, 0.5572], ["Si", 0.8624, 0.6585, 0.8198], ["O", 0.2583, 0.2389, 0.5054], ["O", 0.8997, 0.7763, 0.5003], ["Si", 0.1456, 0.7003, 0.8122], ["O", 0.3081, 0.6408, 0.4059], ["O", 0.706, 0.4726, 0.2878], ["Si", 0.6856, 0.7736, 0.8457], ["O", 0.6841, 0.8963, 0.4078], ["P", 0.1888, 0.0399, 0.8819], ["P", 0.8568, 0.8763, 0.7641], ["O", 0.1329, 0.9142, 0.4496], ["O", 0.6922, 0.6642, 0.4405], ["O", 0.2061, 0.8543, 0.2061], ["O", 0.9447, 0.9984, 0.7998], ["O", 0.7296, 0.3913, 0.5732], ["Si", 0.2336, 0.7283, 0.4159], ["O", 0.5393, 0.3595, 0.7557], ["Si", 0.3894, 0.2542, 0.7353], ["O", 0.8346, 0.5432, 0.4655], ["O", 0.0531, 0.1704, 0.3367], ["O", 0.9548, 0.3792, 0.7127], ["Si", 0.3475, 0.4753, 0.2701], ["Si", 0.4964, 0.0693, 0.2987], ["O", 0.9259, 0.1709, 0.8612], ["Si", 0.2645, 0.5291, 0.3628], ["P", 0.6556, 0.883, 0.3493], ["Si", 0.1025, 0.631, 0.325], ["Si", 0.3081, 0.0045, 0.7949], ["O", 0.9094, 0.879, 0.4146], ["O", 0.0738, 0.4541, 0.6297], ["O", 0.4404, 0.4012, 0.2885], ["O", 0.3298, 0.8693, 0.444], ["O", 0.1915, 0.3482, 0.2691], ["O", 0.315, 0.0344, 0.5155], ["O", 0.766, 0.008, 0.3226], ["O", 0.3132, 0.1782, 0.59], ["O", 0.8055, 0.331, 0.3197], ["P", 0.7267, 0.2575, 0.5889], ["Si", 0.5861, 0.1596, 0.8372], ["O", 0.7804, 0.9125, 0.8753], ["Si", 0.2502, 0.4061, 0.7733], ["O", 0.3114, 0.5335, 0.9013], ["Si", 0.2893, 0.8063, 0.242], ["O", 0.8687, 0.9146, 0.7138], ["O", 0.517, 0.4231, 0.6029], ["P", 0.9516, 0.3428, 0.659], ["Si", 0.1836, 0.232, 0.3701], ["Si", 0.364, 0.6194, 0.8522], ["O", 0.6719, 0.5581, 0.5285], ["O", 0.9169, 0.2209, 0.2772], ["O", 0.8918, 0.4541, 0.2424], ["O", 0.3561, 0.5162, 0.81], ["O", 0.2178, 0.0533, 0.8259], ["O", 0.396, 0.5529, 0.2217], ["O", 0.5611, 0.2907, 0.8477], ["O", 0.0479, 0.0315, 0.8872], ["O", 0.3889, 0.1233, 0.4309], ["O", 0.0076, 0.6798, 0.8396], ["O", 0.2485, 0.3892, 0.3833], ["Si", 0.9483, 0.2894, 0.513], ["Si", 0.9917, 0.9021, 0.4648], ["O", 0.8112, 0.2052, 0.4706], ["O", 0.823, 0.2332, 0.558], ["O", 0.6592, 0.1208, 0.8778], ["O", 0.3754, 0.7584, 0.2118], ["O", 0.1962, 0.9269, 0.9032], ["O", 0.3643, 0.5682, 0.3173], ["O", 0.9426, 0.581, 0.3212], ["P", 0.4316, 0.2841, 0.3163], ["O", 0.5033, 0.2933, 0.5232], ["O", 0.2632, 0.6811, 0.8398], ["O", 0.3847, 0.2758, 0.6786], ["O", 0.1543, 0.1559, 0.4204], ["O", 0.2254, 0.4815, 0.726], ["O", 0.0455, 0.0942, 0.2442], ["Si", 0.7874, 0.17, 0.3135], ["O", 0.9886, 0.2308, 0.65], ["O", 0.7585, 0.6814, 0.8549], ["O", 0.9074, 0.4049, 0.4165], ["O", 0.2593, 0.3625, 0.6219], ["Si", 0.5139, 0.1888, 0.3946], ["O", 0.1761, 0.7507, 0.365], ["O", 0.4584, 0.1916, 0.2836], ["O", 0.2872, 0.1996, 0.3378], ["O", 0.0475, 0.2718, 0.4723], ["P", 0.8242, 0.4566, 0.2927], ["O", 0.7041, 0.7711, 0.347], ["O", 0.5935, 0.1466, 0.6003], ["O", 0.6567, 0.2514, 0.4234], ["O", 0.6455, 0.1135, 0.2821], ["O", 0.5285, 0.7204, 0.8569], ["O", 0.1198, 0.5056, 0.3433], ["O", 0.0916, 0.3559, 0.792], ["O", 0.3772, 0.9378, 0.2757], ["O", 0.2827, 0.2899, 0.7612], ["O", 0.219, 0.845, 0.7853], ["Si", 0.9589, 0.516, 0.4614], ["Si", 0.0513, 0.2101, 0.2801], ["Si", 0.9258, 0.0308, 0.8562], ["O", 0.7098, 0.8103, 0.7872], ["H", 0.1048, 0.1291, 0.2168], ["H", 0.1647, 0.8979, 0.2227], ["H", 0.384, 0.6719, 0.2183], ["H", 0.8857, 0.5141, 0.2194], ["H", 0.9858, 0.244, 0.8396], ["H", 0.754, 0.148, 0.8741], ["H", 0.262, 0.5523, 0.9254], ["H", 0.379, 0.2262, 0.8888]]}, "structure_after_r2scan": {"lattice_angstrom": [[11.46, 0.0, 0.0], [-5.73, 9.924, 0.0], [0.0, 0.0, 27.65]], "sites_fractional": [["Mo", 0.1779, 0.7071, 0.0613], ["Se", 0.8449, 0.3721, 0.0008], ["Se", 0.8427, 0.3716, 0.1208], ["Mo", 0.3447, 0.0393, 0.0606], ["Se", 0.0109, 0.7066, 0.001], ["Se", 0.0093, 0.7032, 0.1214], ["Mo", 0.1779, 0.2069, 0.0625], ["Se", 0.8446, 0.8721, 0.0014], ["Se", 0.8429, 0.8718, 0.1218], ["Mo", 0.3454, 0.5397, 0.0621], ["Se", 0.0122, 0.2061, 0.0016], ["Se", 0.0101, 0.2055, 0.1222], ["Mo", 0.5123, 0.8723, 0.0602], ["Se", 0.1778, 0.5396, 0.0024], ["Se", 0.1778, 0.5401, 0.1218], ["Mo", 0.5106, 0.3723, 0.0614], ["Se", 0.1746, 0.0389, 0.0032], ["Se", 0.1785, 0.0385, 0.1219], ["Mo", 0.6774, 0.7054, 0.0612], ["Se", 0.3437, 0.3728, 0.0022], ["Se", 0.3457, 0.3735, 0.1225], ["Mo", 0.8446, 0.0391, 0.0614], ["Se", 0.5112, 0.7045, 0.0008], ["Se", 0.5124, 0.7072, 0.1215], ["Mo", 0.6773, 0.2052, 0.0605], ["Se", 0.3445, 0.8724, 0.0003], ["Se", 0.348, 0.8746, 0.1194], ["Mo", 0.844, 0.5387, 0.0607], ["Se", 0.5102, 0.2063, 0.0004], ["Se", 0.511, 0.205, 0.1211], ["Mo", 0.0095, 0.8708, 0.0621], ["Se", 0.6769, 0.5387, 0.0009], ["Se", 0.6778, 0.5388, 0.1214], ["Mo", 0.0106, 0.372, 0.0616], ["Se", 0.6794, 0.0392, 0.0004], ["Se", 0.6769, 0.0388, 0.121], ["Si", 0.0912, 0.4715, 0.7483], ["O", 0.6835, 0.2509, 0.7856], ["O", 0.0373, 0.2594, 0.5594], ["P", 0.7899, 0.2376, 0.4232], ["O", 0.8135, 0.3173, 0.6416], ["Si", 0.1006, 0.3154, 0.6103], ["O", 0.0967, 0.6269, 0.452], ["O", 0.17, 0.6759, 0.2758], ["O", 0.9136, 0.7851, 0.7756], ["O", 0.0918, 0.6008, 0.7685], ["Si", 0.7666, 0.6171, 0.4808], ["O", 0.7923, 0.1574, 0.3805], ["O", 0.0041, 0.0146, 0.4936], ["Si", 0.1121, 0.1661, 0.4756], ["Si", 0.6523, 0.3756, 0.7945], ["O", 0.45, 0.0492, 0.8257], ["O", 0.5149, 0.8328, 0.3363], ["O", 0.491, 0.0612, 0.3585], ["O", 0.3549, 0.1118, 0.7484], ["O", 0.2801, 0.1918, 0.9035], ["O", 0.7851, 0.5218, 0.7958], ["Si", 0.3658, 0.3007, 0.6231], ["O", 0.9721, 0.4261, 0.5106], ["Si", 0.3385, 0.1644, 0.534], ["O", 0.517, 0.3033, 0.3656], ["Si", 0.2876, 0.967, 0.4611], ["Si", 0.7475, 0.7788, 0.4016], ["Si", 0.5953, 0.4052, 0.5549], ["Si", 0.8712, 0.6715, 0.8186], ["O", 0.2471, 0.2183, 0.5081], ["O", 0.8929, 0.7588, 0.498], ["Si", 0.1548, 0.7138, 0.812], ["O", 0.3036, 0.6255, 0.4081], ["O", 0.6996, 0.4605, 0.2931], ["Si", 0.6905, 0.7823, 0.8447], ["O", 0.6826, 0.8792, 0.4068], ["P", 0.1906, 0.0463, 0.882], ["P", 0.8617, 0.8867, 0.7629], ["O", 0.1292, 0.9001, 0.4499], ["O", 0.6906, 0.6455, 0.436], ["O", 0.1989, 0.8461, 0.2072], ["O", 0.9469, 0.0112, 0.7977], ["O", 0.7218, 0.383, 0.5724], ["Si", 0.229, 0.7124, 0.4179], ["O", 0.5447, 0.3728, 0.7558], ["Si", 0.3959, 0.2651, 0.7355], ["O", 0.8297, 0.5238, 0.4663], ["O", 0.0489, 0.1522, 0.3373], ["O", 0.9627, 0.3986, 0.7106], ["Si", 0.346, 0.4658, 0.2723], ["Si", 0.4923, 0.0568, 0.2996], ["O", 0.9382, 0.1836, 0.8605], ["Si", 0.2614, 0.5152, 0.3643], ["P", 0.6535, 0.8704, 0.3482], ["Si", 0.0992, 0.6187, 0.3263], ["Si", 0.3157, 0.019, 0.7966], ["O", 0.9075, 0.8627, 0.4122], ["O", 0.0715, 0.4448, 0.6255], ["O", 0.4379, 0.3898, 0.2909], ["O", 0.325, 0.8529, 0.4465], ["O", 0.1898, 0.3391, 0.274], ["O", 0.3079, 0.0168, 0.5172], ["O", 0.7633, 0.997, 0.3223], ["O", 0.3121, 0.1646, 0.5919], ["O", 0.7942, 0.3163, 0.3254], ["P", 0.7196, 0.2515, 0.5907], ["Si", 0.5982, 0.1766, 0.8362], ["O", 0.7833, 0.9235, 0.873], ["Si", 0.2562, 0.4192, 0.7712], ["O", 0.3136, 0.5365, 0.8988], ["Si", 0.2808, 0.7969, 0.2423], ["O", 0.8711, 0.9217, 0.7122], ["O", 0.5076, 0.4152, 0.5995], ["P", 0.9519, 0.3465, 0.6587], ["Si", 0.1791, 0.2172, 0.3708], ["Si", 0.3689, 0.6281, 0.8516], ["O", 0.6613, 0.5429, 0.5245], ["O", 0.9169, 0.2196, 0.2815], ["O", 0.8782, 0.4334, 0.2463], ["O", 0.3618, 0.5289, 0.8076], ["O", 0.2222, 0.0663, 0.826], ["O", 0.3929, 0.5438, 0.2242], ["O", 0.5822, 0.3118, 0.8475], ["O", 0.0461, 0.0293, 0.8852], ["O", 0.3855, 0.1079, 0.4327], ["O", 0.0151, 0.6909, 0.8385], ["O", 0.2407, 0.3735, 0.3849], ["Si", 0.9381, 0.2699, 0.5148], ["Si", 0.986, 0.8861, 0.4632], ["O", 0.8039, 0.1852, 0.4727], ["O", 0.8093, 0.2199, 0.5594], ["O", 0.6711, 0.1316, 0.8745], ["O", 0.3657, 0.749, 0.2114], ["O", 0.2056, 0.9357, 0.9012], ["O", 0.366, 0.5572, 0.3206], ["O", 0.9383, 0.5648, 0.3241], ["P", 0.4293, 0.2727, 0.3183], ["O", 0.4952, 0.276, 0.5228], ["O", 0.2699, 0.6918, 0.8391], ["O", 0.3918, 0.2801, 0.6782], ["O", 0.1506, 0.1421, 0.4216], ["O", 0.2312, 0.4938, 0.7236], ["O", 0.0354, 0.0862, 0.2448], ["Si", 0.7827, 0.1591, 0.3153], ["O", 0.9822, 0.2285, 0.6547], ["O", 0.7658, 0.6921, 0.8534], ["O", 0.9054, 0.3857, 0.419], ["O", 0.2479, 0.3435, 0.6217], ["Si", 0.5104, 0.1749, 0.396], ["O", 0.1709, 0.7361, 0.3675], ["O", 0.4568, 0.1811, 0.2856], ["O", 0.285, 0.1869, 0.3396], ["O", 0.0425, 0.2573, 0.4747], ["P", 0.8164, 0.4416, 0.2966], ["O", 0.7024, 0.759, 0.344], ["O", 0.5878, 0.1441, 0.6056], ["O", 0.6526, 0.2359, 0.4255], ["O", 0.6422, 0.1025, 0.2832], ["O", 0.5336, 0.7283, 0.8556], ["O", 0.1182, 0.4939, 0.3442], ["O", 0.0975, 0.3702, 0.7899], ["O", 0.3722, 0.9263, 0.2769], ["O", 0.2879, 0.3025, 0.7589], ["O", 0.2295, 0.8598, 0.7861], ["Si", 0.9554, 0.4982, 0.4632], ["Si", 0.0476, 0.2015, 0.2818], ["Si", 0.93, 0.0399, 0.8549], ["O", 0.7151, 0.8174, 0.786], ["H", 0.0189, 0.0962, 0.2112], ["H", 0.1584, 0.8929, 0.2223], ["H", 0.3768, 0.6664, 0.2185], ["H", 0.8444, 0.4628, 0.2198], ["H", 0.9985, 0.2571, 0.8392], ["H", 0.7677, 0.1666, 0.8745], ["H", 0.2685, 0.5532, 0.9253], ["H", 0.3654, 0.2097, 0.9174]]}, "definitions": "The barrier for holes is the channel's valence edge less the insulator's, and that for electrons is the insulator's conduction edge less the channel's. By our own rule, the glass's valence edge passes over one filled level for every 20 anions, which in oxides usually puts it 0.2 to 0.7 eV under the highest, and with nitrogen can put it further. Its conduction edge passes over up to as many empty levels that are spread over fewer than ten atoms.", "run_times": ["r²SCAN and HSE06 on the channel in our DFT code, 2 runs (3 to 12 atoms): 10 to 58 s each on 16 vCPUs (AMD EPYC).", "melt, quench and vibrations of the glass with PET-MAD, 6 runs (124 atoms): 1,257 to 6,115 s each on 4 vCPUs (AMD EPYC, Intel Xeon).", "r²SCAN relaxation of the glass in our DFT code, 6 runs (124 atoms): 129 to 330 s each on 16 vCPUs (AMD EPYC, Intel Xeon).", "levels of the glass in our DFT code, once with HSE06 and twice with dielectric-dependent PBE0, 6 runs (124 atoms): 301 to 378 s each on 16 vCPUs (AMD EPYC).", "melt and quench of the film with PET-MAD, 16 runs (136 atoms): 2,021 to 2,510 s each on 4 vCPUs (AMD EPYC).", "relaxation of the sheet on the film with PET-MAD and D3, 16 runs (172 atoms): 573 to 1,009 s each on 4 vCPUs (AMD EPYC).", "r²SCAN+rVV10 relaxation of the stack in our DFT code, 16 runs (172 atoms): 79 to 192 s each on 16 vCPUs (AMD EPYC, Intel Xeon)."]}